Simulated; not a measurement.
{"material": "amorphous Ge₁₂Te₅₁Se₃₇", "family": "selector and phase-change alloys", "design": {"base": "Te", "second": "Se", "second_percent": 37, "third": "Ge", "third_percent": 12, "fourth": null, "fourth_percent": 0}, "nominal_atomic_percent": {"Ge": 12.0, "Se": 37.0, "Te": 51.0}, "method": "A learned potential (a NEP) cooled 6 melts of about 100 atoms (starting temperature 1200 K) at 0.7 K/ps, under 0.3 GPa, and another, PET-MAD, annealed them. r²SCAN+rVV10 then relaxed each glass's atoms and volume at 0 K. The melts were cooled under a load, which was chosen to bring six trial glasses near their measured densities. So fast a quench leaves more disorder than a real glass has, and the composition may really crystallise or unmix. The cells were relaxed in r²SCAN+rVV10 at one k-point, without spin, first by VASP and then more tightly by our DFT code, which moved a cell's atoms by up to 1.37 Å. The density, the neighbours, the spectrum and HSE06's levels are our DFT code's, of the cells as it left them. The moduli, the formation energy and any dielectric constant are VASP's, of the cells as VASP had left them. A cell counts as relaxed if no force is over 0.15 eV/Å. A learned potential proposes how the ions follow a strain or a field, and directions in which it slides are pinned. That can leave one cell's modulus a fifth too high. The moduli are Voigt's averages, an upper bound. Neighbours are counted within 0.4 Å of the sum of their covalent radii but not across four-membered rings, and their means are over the atoms. The mean bond length averages each kind of bond's median. The formation energy is from the elements' crystals and molecules, whose runs had their own cutoff and k-meshes, with no correction. The electrons' responses are plain r²SCAN's. The spectrum is our DFT code's, of independent electrons on a 2×2×2 mesh, with the empty bands raised by HSE06's shift. Tauc's line is fitted where α is 100,000 to 400,000 per cm. The index is at 1550 nm, from that spectrum alone. The index leaves out the defects' absorption, below the Tauc gap or under 0.25 eV in r²SCAN. From that cut up to the foot of the range of Tauc's fit, or to 0.2 eV above the cut if that is higher, ε₂ is capped by a curve of Tauc's form, (1 − cut/E)², which is scaled to meet the spectrum there, so that ε₂ falls to zero with no step. That shape is a choice. The index's standard error holds the cut and the cap still. A nearly gapless cell's index can be a fifth from the others'. The gap between a cell's HSE06 levels is left out where its gap at Γ in r²SCAN+rVV10 is under 0.25 eV, as such a cell may have a lower state with spin. In plain r²SCAN the mean gap of the cells whose HSE06 gaps are given is 0.45 eV at Γ, but 0.29 eV on the spectrum's mesh, so a gap at Γ can overstate a cell's band gap.", "check_against_measurements": {"summary": "Against measurements on chalcogenide films and glasses, this method's mean error, and its root-mean-square error in a change, were: density 3% low and 4% (32 cases, and 1 with no value); Young's modulus 14% low and 20% (32 cases); index 7% high and 11% (18 cases); dielectric constant κ 4% high and 24% (8 cases, and 2 with no value); Tauc gap 22% low and 29% (27 cases). Over amorphous materials of all sorts, they were 1% high and 2% for 50 bond lengths, and 1% high and 13% for 53 coordination numbers. Between like materials the Tauc gap did no better than predicting no change. There were too few cases to judge dielectric constant κ. No formation energy or thermal conductivity was compared. The check didn't have the cap on the spectrum, or our DFT code's relaxation, spectra and levels, so the errors with those are untested.", "properties": {"density": {"bar": "met", "least_change_taken_as_resolved": "10%"}, "Young's modulus": {"bar": "missed, with an error in a change of 20%, against a bar of 13% and 44% for predicting no change", "least_change_taken_as_resolved": "22%"}, "refractive index": {"bar": "missed, with an error in a change of 11%, against a bar of 3.5% and 22% for predicting no change", "least_change_taken_as_resolved": "13%"}, "mean bond length": {"bar": "missed, with an error in a change of 2.7% among films, against a bar of 2% and 22% for predicting no change", "least_change_taken_as_resolved": "4%"}, "mean coordination number": {"bar": "missed, with an error in a change of 13% (15% among films), against a bar of 10% and 69% for predicting no change", "least_change_taken_as_resolved": "17%"}}, "failed": {"Tauc gap, between like materials": "an error in a change of 29%, against a bar of 9% and 24% for predicting no change"}}, "density_g_per_cm3": {"mean": 5.082, "standard_error": 0.03, "cells": 6}, "youngs_modulus_gpa": null, "refractive_index": null, "tauc_gap_ev": {"mean": 0.839, "standard_error": 0.034, "cells": 6}, "mean_coordination": {"mean": 2.337, "standard_error": 0.015, "cells": 6}, "mean_bond_length_angstrom": {"mean": 2.585, "standard_error": 0.005, "cells": 6}, "formation_energy_ev_per_atom": {"mean": 0.005, "standard_error": 0.002, "cells": 6}, "reuss_lower_bound_on_youngs_modulus_gpa": null, "neighbours": {"Ge": {"Se": {"number": 3.5, "median_distance_angstrom": 2.383}, "Te": {"number": 0.5, "median_distance_angstrom": 2.617}}, "Se": {"Ge": {"number": 1.135, "median_distance_angstrom": 2.383}, "Se": {"number": 0.072, "median_distance_angstrom": 2.372}, "Te": {"number": 0.775, "median_distance_angstrom": 2.585}}, "Te": {"Ge": {"number": 0.118, "median_distance_angstrom": 2.617}, "Se": {"number": 0.562, "median_distance_angstrom": 2.585}, "Te": {"number": 1.523, "median_distance_angstrom": 2.806}}}, "spectrum": {"note": "Near and below the gap it includes the defect states that so fast a quench leaves. There one cell's transition can dominate, and so coarse a mesh can exaggerate it.", "photon_energy_ev": [0.3, 0.8, 1.3, 1.8, 2.3, 2.8, 3.3, 3.8], "epsilon_2": [0.0, 3.941, 3.871, 9.322, 12.184, 12.997, 12.086, 9.448]}, "each_cells_hse06_gap_between_levels_at_gamma_ev": [0.485, 1.255, null, 0.406, 0.477, null], "hse06_shift_of_the_spectrum_ev": 0.332, "each_cells_refractive_index": [null, 3.352, 3.529, 3.8, 3.596, 3.848], "notes_on_the_results": {"why_null": "Values of refractive_index and each_cells_refractive_index that aren't known to be sound are left out. Values of youngs_modulus_gpa and reuss_lower_bound_on_youngs_modulus_gpa that aren't known to be sound are left out.", "remarks": ["Cell 1 gave no response to a field. As VASP had left it, its gap in r²SCAN is under 0.25 eV on the spectrum's finer mesh, which is too narrow for a finite field, and its response is left out.", "Cell 3 gave no response to a field. As VASP had left it, its gap in r²SCAN is under 0.25 eV, which is too narrow for a finite field.", "Cell 4 gave no response to a field. As VASP had left it, its gap in r²SCAN is under 0.25 eV, which is too narrow for a finite field.", "HSE06's highest filled and lowest empty levels at Γ may be a defect's.", "HSE06's shift is how much further apart it puts the six levels on each side of the gap, on average, than r²SCAN does.", "Tauc's line is fitted to the cells' mean r²SCAN spectrum of independent electrons, raised by HSE06's shift, where α is 100,000 to 400,000 cm⁻¹.", "The cells that have a spectrum have a mean density of 5.082 g/cm³."]}, "run_times": ["melt and quench on a learned NEP in LAMMPS, and an anneal on PET-MAD-S 1.6, 6 runs (100 atoms): 850 to 1,045 s each on 4 vCPUs (AMD EPYC).", "r²SCAN+rVV10 relaxation in our DFT code, 6 runs (100 atoms): 131 to 306 s each on 8 vCPUs (AMD EPYC, Intel Xeon).", "r²SCAN optical spectrum and HSE06 levels in our DFT code, 6 runs (100 atoms): 129 to 183 s each on 16 vCPUs (AMD EPYC)."]}